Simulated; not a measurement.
{"fragment": "Al(CH3)2ClI", "formula": "AlC2H6ClI", "face": "Al₃Ti(110)", "about": "Part of a network of reactions for the thermal atomic layer deposition of Al3Ti on itself. The slab was cut from the crystal at rev-vdW-DF2's lattice (a = 3.833, c = 8.610 Å), and is 8.1 Å thick, with its lowest 57% of atoms held and Al outermost. In rev-vdW-DF2 it had the lowest surface energy of 23 endings of 9 low-index faces that aren't polar, each in its smallest cell, at chemical potentials midway between those of the film's equilibria with its two neighbouring solids. In rev-vdW-DF2's tests of this slab with Cl, CO and an adatom, a finer k-mesh than the energies' moved an energy of adsorption by up to 0.03 eV (1.9%), a wider cell (where the site was the same) by 0.007 eV (0.5%), and more held layers by 0.07 eV (4.5%), where the percentages are of those energies' mean size.", "method": "Plane-wave PAW DFT. rev-vdW-DF2 made the structures and vibrations, from starts that learned potentials proposed, and r²SCAN+rVV10, optB88-vdW and RPBE are single points on those structures. optB88-vdW is close kin to rev-vdW-DF2, so their agreement shows little, and RPBE has no dispersion, so it binds large fragments too weakly. A star marks what is adsorbed. Each fragment is alone in its cell on a clean face, where a film that grows is crowded and rough. Energies are electronic, with no zero-point energy unless they say so. The slab is Al66Ti18, with its lowest 48 atoms held, in a cell of 1.40 nm² by 27.5 Å, with a dipole correction. Its k-mesh is 2×2 shifted for structures and 3×3 shifted for energies, which are extrapolated from a Gaussian smearing of 0.2 eV. Each energy had a search for lower electronic states. rev-vdW-DF2's also tested for a magnet, and the other methods have spin only where it found one. Free molecules and solids were relaxed in rev-vdW-DF2 too, in cells and meshes of their own, and each method has one cutoff for them and the slab. Atoms count as bonded within 1.22 times the sum of their covalent radii plus 0.1 Å, and hollows of different stacking aren't told apart. Wavenumbers are with the slab held still, so by the reduced mass the stretch of a bond to one of its atoms is too low, by up to about half where that atom is much the lighter.", "search": "The learned potential PET-MAD relaxed 112 starts, which were made by docking it at random sites. It then tried 96 changes to the lowest. Another learned potential relaxed 144 more starts. DFT relaxed 5 of the proposed structures.", "known_errors": ["Against 9 binding energies of H, O and small molecules on Ru, Rh and Ir, derived from measurements, the mean absolute error was 0.33 eV (29% of the mean size) in rev-vdW-DF2, 0.49 (43%) in r²SCAN+rVV10, 0.33 (29%) in optB88-vdW and 0.29 (25%) in RPBE. In rev-vdW-DF2, all of them were too strong. RPBE's error is mostly that of NH₃ and two alkanes, which it binds too weakly or not at all. In rev-vdW-DF2, 7 differences between them of over 0.2 eV (0.61 on average) were 25% off, and 100% had the right sign. So rev-vdW-DF2 missed our pass mark (0.2 eV and 25%, with differences under 50% off and 85% right in sign). Trends between faces are barely tested. No measured case had a halogen, a precursor or a large ligand, or was on Mo or a compound.", "In all 26 whole reactions that were checked against tabulated enthalpies (of metal halides, carbonyls and RuO₄), all four methods put the way from the gaseous precursor to the film too far uphill, by a mean 1.6 to 1.9 eV a molecule (47% to 57% of the mean size). Their spread doesn't show this error, and how it's shared among the steps is unknown.", "A random 75 early fragments were searched again, about three times as hard and from another seed. In rev-vdW-DF2 that found a state over 0.1 eV lower (3% of a mean formation energy) in 6 of them, by at most 0.8 eV. The larger ones among them had had about 50 to 65 starts on PET-MAD, where later ones have 112."], "first_starts_that_became_something_else_on_PET-MAD": {"Al(CH3)2Cl* + I*": 32, "Al(CH3)2I* + Cl*": 8, "Al(CH3)Cl* + CH3* + I*": 8, "Al(CH3)2* + Cl* + I*": 2, "others": 2}, "formation_energy_eV": {"reaction": "Al(solid) + 2 CH4(g) + HCl(g) + HI(g) → Al(CH3)2ClI* + 2 H2(g)", "rev-vdW-DF2": -2.46, "r²SCAN+rVV10": -2.47, "optB88-vdW": -2.84, "RPBE": -1.37, "range": "1.47 eV, 64% of their mean size (0.38 eV without RPBE)", "signs": "agree"}, "in_rev-vdW-DF2": {"bonded": "Cl to 1 Al; I to 1 Al", "bonds_to_the_slab_Å": {"Cl10–Al(s)": [2.43], "I11–Al(s)": [2.81]}, "own_bonds_Å": {"Al1–C2": 1.96, "Al1–C6": 1.96, "Al1–Cl10": 2.32, "Al1–I11": 2.73}, "bader_charge_e": -0.85, "bader_charges_e": {"Al1": 2.24, "C2": -0.73, "C6": -0.71, "Cl10": -0.88, "I11": -0.73}, "work_function_eV": {"clean": 4.3, "with_it": 4.52}, "largest_move_of_a_slab_atom_Å": 0.15, "wavenumbers_cm-1": "19 27 39 61 70 85 99 108 123 128 138 154 187 224 296 557 592 618 674 695 707 1171 1187 1393 1396 1402 1407 2913 2931 2984 2990 3002 3016", "poses_and_their_eV_above_it_on_the_structures_mesh": [["Cl to 1 Al; I to 1 Al", 0.0], ["Cl to 1 Al; I to 1 Al", 0.06], ["Cl to 1 Al; I to 1 Al", 0.08], ["Al to 4 Al and 1 Ti; Cl to 2 Al; I to 2 Al", 0.23]], "structure_Å": "Al1 0.00 0.00 3.76; C2 -1.89 0.06 3.23; H3 -2.03 0.34 2.17; H4 -2.43 0.81 3.84; H5 -2.37 -0.91 3.39; C6 0.67 -0.22 5.58; H7 1.77 -0.23 5.62; H8 0.32 0.59 6.24; H9 0.31 -1.17 6.01; Cl10 1.09 -1.65 2.56; I11 1.18 2.31 2.91; Al(s) 0.88 -1.73 0.14; Al(s) 0.88 2.49 0.12"}, "run_times": ["a search for a fragment's poses with the learned potential PET-MAD (95 atoms): 676 s on 16 vCPUs (Intel Xeon).", "relaxations with a learned potential, and not DFT (95 atoms): 20 s on one shared H100.", "rev-vdW-DF2 relaxation of a slab, 6 runs (84 to 95 atoms): 22 to 202 s each on 16 vCPUs (AMD EPYC).", "rev-vdW-DF2 single point on a slab, with a search for lower electronic states, 3 runs (84 to 95 atoms): 15 to 439 s each on 16 vCPUs (AMD EPYC, Intel Xeon).", "r²SCAN+rVV10 single point on a slab, with a search for lower electronic states, 2 runs (84 to 95 atoms): 85 to 161 s each on 16 vCPUs (AMD EPYC).", "optB88-vdW single point on a slab, with a search for lower electronic states, 2 runs (84 to 95 atoms): 29 to 45 s each on 16 vCPUs (AMD EPYC).", "RPBE single point on a slab, with a search for lower electronic states, 2 runs (84 to 95 atoms): 21 to 47 s each on 16 vCPUs (AMD EPYC).", "rev-vdW-DF2 force constants of an adsorbate by finite differences in the DFT code, 2 runs (95 atoms): 410 to 1,470 s each on 16 vCPUs (AMD EPYC, Intel Xeon)."]}